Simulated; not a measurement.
{"material": "amorphous Zr₀.₇Ta₀.₃O₂.₁₅ on GaN", "family": "amorphous insulators on GaN and silicon carbide", "design": {"channel": "GaN", "host": "Zr", "guest": "Ta", "share": 0.3, "nitrogen": 0}, "what": "one periodic stack of amorphous Zr₀.₇Ta₀.₃O₂.₁₅ and GaN(0001), with two interfaces", "formula": "Ga120Ta10Zr23H18N120O80", "method": "Quenched from the melt with the learned potential PET-MAD, and partly relaxed in r²SCAN with the channel's inner planes held. The barriers use this stack's line-up, HSE06 edges for the channel, and dielectric-dependent PBE0 edges for the vibrating glass. The channel is two mirrored halves, whose backs are capped with hydrogen and face each other across a gap.", "check_against_measurements": {"summary": "Barriers for holes were compared with 18 photoemission values from three groups, mostly of simple oxides on GaN. A change of insulator within one group's values was 0.63 eV off, against 1.03 eV for predicting no change, but among the metal oxides alone it was hardly better than predicting no change. Barriers for electrons failed the same check (1.6 eV off, no better than no change), and oxynitrides, the interface's own dipole and the other properties are unchecked.", "properties": {"barrier for holes": {"bar": "missed, with an error in a change of 0.63 eV, where 0.5 was allowed and predicting no change gives 1.03", "least_change_taken_as_resolved": "0.65 eV"}}, "failed": {"barrier for electrons": "an error in a change of 1.63 eV, against a bar of 0.50 and 1.60 for predicting no change"}}, "known_limit": "Against 12 measured cases on GaN and SiC, ten of this method's conduction edges were within about 0.8 eV, as often high as low. MgO's was about 3 eV too low, and that of an oxide of Al and Ti 1.5 eV too high. So a change in the barrier for electrons between insulators was no better than predicting none.", "caveats": ["By our own rule, a cell is partly crystallised if its cations' strongest Bragg peak is over half a perfect crystal's. Glassy ones have 0.15 to 0.4 of it, and some lie between.", "The hybrid's gaps of these glasses can miss those of real films by about 2 eV either way. Silica's is 9.9 eV against a measured 8.9 (Afanas'ev and Stesmans, 2000), and MgO's barriers on GaN are 2.3 eV for holes and 0.1 for electrons, against a measured 1.2 and 2.8 (Supardan and colleagues, 2019)."], "against_photoemission": "This very pair wasn't compared. In the check's ZrO₂ on GaN, the insulator's conduction edge over the channel's valence edge is 0.32 eV below one group's measured value, and the barrier for holes is 0.75 eV above one group's measured value. This design may miss by another amount.", "quench_ps": 13.8, "partly_crystallised": false, "strongest_bragg_peak_of_the_cations": 0.295, "barriers_ev": {"electrons": 1.27, "holes": 1.193}, "r2scan_gap_at_one_k_point_ev": 2.305, "largest_force_left_ev_angstrom": 0.034, "structure_from_learned_potential": {"lattice_angstrom": [[9.567, 5.524, 0.0], [-9.567, 5.524, 0.0], [0.0, 0.0, 45.128]], "sites_fractional": [["Ga", 0.0071, 0.5037, 0.6214], ["Ga", 0.1697, 0.8362, 0.62], ["Ga", 0.0014, 0.0012, 0.6208], ["Ga", 0.1708, 0.3357, 0.6213], ["Ga", 0.34, 0.6691, 0.6218], ["Ga", 0.3353, 0.1676, 0.6227], ["Ga", 0.5041, 0.5034, 0.6218], ["Ga", 0.6713, 0.8365, 0.6206], ["Ga", 0.5072, 0.0039, 0.6235], ["Ga", 0.6666, 0.3333, 0.6221], ["Ga", 0.8385, 0.6686, 0.621], ["Ga", 0.8392, 0.1703, 0.6203], ["N", 0.174, 0.6705, 0.6073], ["N", 0.3396, 0.0028, 0.6083], ["N", 0.1706, 0.1689, 0.6077], ["N", 0.3391, 0.5031, 0.6072], ["N", 0.5035, 0.8373, 0.6078], ["N", 0.5001, 0.3351, 0.608], ["N", 0.6717, 0.6691, 0.6076], ["N", 0.8359, 0.0012, 0.6065], ["N", 0.6698, 0.1696, 0.6076], ["N", 0.8363, 0.499, 0.6081], ["N", 0.0018, 0.8341, 0.6064], ["N", 0.0049, 0.3375, 0.6071], ["Ga", 0.1679, 0.6671, 0.5641], ["Ga", 0.3349, 0.0009, 0.5647], ["Ga", 0.1675, 0.1671, 0.5644], ["Ga", 0.3342, 0.5005, 0.5642], ["Ga", 0.5001, 0.8342, 0.5644], ["Ga", 0.4995, 0.3335, 0.5645], ["Ga", 0.6673, 0.6668, 0.5642], ["Ga", 0.8336, 0.9999, 0.5638], ["Ga", 0.6667, 0.167, 0.5644], ["Ga", 0.8337, 0.4994, 0.5645], ["Ga", 0.9999, 0.8333, 0.5637], ["Ga", 0.0007, 0.334, 0.564], ["N", 0.0, 0.5, 0.55], ["N", 0.1667, 0.8333, 0.55], ["N", 0.0, 0.0, 0.55], ["N", 0.1667, 0.3333, 0.55], ["N", 0.3333, 0.6667, 0.55], ["N", 0.3333, 0.1667, 0.55], ["N", 0.5, 0.5, 0.55], ["N", 0.6667, 0.8333, 0.55], ["N", 0.5, 0.0, 0.55], ["N", 0.6667, 0.3333, 0.55], ["N", 0.8333, 0.6667, 0.55], ["N", 0.8333, 0.1667, 0.55], ["Ga", 0.0, 0.5, 0.5066], ["Ga", 0.1667, 0.8333, 0.5066], ["Ga", 0.0, 0.0, 0.5066], ["Ga", 0.1667, 0.3333, 0.5066], ["Ga", 0.3333, 0.6667, 0.5066], ["Ga", 0.3333, 0.1667, 0.5066], ["Ga", 0.5, 0.5, 0.5066], ["Ga", 0.6667, 0.8333, 0.5066], ["Ga", 0.5, 0.0, 0.5066], ["Ga", 0.6667, 0.3333, 0.5066], ["Ga", 0.8333, 0.6667, 0.5066], ["Ga", 0.8333, 0.1667, 0.5066], ["N", 0.1667, 0.6667, 0.4924], ["N", 0.3333, 1.0, 0.4924], ["N", 0.1667, 0.1667, 0.4924], ["N", 0.3333, 0.5, 0.4924], ["N", 0.5, 0.8333, 0.4924], ["N", 0.5, 0.3333, 0.4924], ["N", 0.6667, 0.6667, 0.4924], ["N", 0.8333, 1.0, 0.4924], ["N", 0.6667, 0.1667, 0.4924], ["N", 0.8333, 0.5, 0.4924], ["N", 0.0, 0.8333, 0.4924], ["N", 1.0, 0.3333, 0.4924], ["Ga", 0.1667, 0.6667, 0.4491], ["Ga", 0.3333, 1.0, 0.4491], ["Ga", 0.1667, 0.1667, 0.4491], ["Ga", 0.3333, 0.5, 0.4491], ["Ga", 0.5, 0.8333, 0.4491], ["Ga", 0.5, 0.3333, 0.4491], ["Ga", 0.6667, 0.6667, 0.4491], ["Ga", 0.8333, 1.0, 0.4491], ["Ga", 0.6667, 0.1667, 0.4491], ["Ga", 0.8333, 0.5, 0.4491], ["Ga", 0.0, 0.8333, 0.4491], ["Ga", 1.0, 0.3333, 0.4491], ["N", 0.0, 0.5, 0.4349], ["N", 0.1667, 0.8333, 0.4349], ["N", 0.0, 0.0, 0.4349], ["N", 0.1667, 0.3333, 0.4349], ["N", 0.3333, 0.6667, 0.4349], ["N", 0.3333, 0.1667, 0.4349], ["N", 0.5, 0.5, 0.4349], ["N", 0.6667, 0.8333, 0.4349], ["N", 0.5, 0.0, 0.4349], ["N", 0.6667, 0.3333, 0.4349], ["N", 0.8333, 0.6667, 0.4349], ["N", 0.8333, 0.1667, 0.4349], ["Ga", 0.0, 0.5, 0.3915], ["Ga", 0.1667, 0.8333, 0.3915], ["Ga", 0.0, 0.0, 0.3915], ["Ga", 0.1667, 0.3333, 0.3915], ["Ga", 0.3333, 0.6667, 0.3915], ["Ga", 0.3333, 0.1667, 0.3915], ["Ga", 0.5, 0.5, 0.3915], ["Ga", 0.6667, 0.8333, 0.3915], ["Ga", 0.5, 0.0, 0.3915], ["Ga", 0.6667, 0.3333, 0.3915], ["Ga", 0.8333, 0.6667, 0.3915], ["Ga", 0.8333, 0.1667, 0.3915], ["N", 0.1667, 0.6667, 0.3773], ["N", 0.3333, 1.0, 0.3773], ["N", 0.1667, 0.1667, 0.3773], ["N", 0.3333, 0.5, 0.3773], ["N", 0.5, 0.8333, 0.3773], ["N", 0.5, 0.3333, 0.3773], ["N", 0.6667, 0.6667, 0.3773], ["N", 0.8333, 1.0, 0.3773], ["N", 0.6667, 0.1667, 0.3773], ["N", 0.8333, 0.5, 0.3773], ["N", 0.0, 0.8333, 0.3773], ["N", 1.0, 0.3333, 0.3773], ["H", 0.3333, 1.0, 0.3547], ["H", 0.1667, 0.1667, 0.3547], ["H", 0.3333, 0.5, 0.3547], ["H", 0.5, 0.8333, 0.3547], ["H", 0.6667, 0.6667, 0.3547], ["H", 0.6667, 0.1667, 0.3547], ["H", 0.8333, 0.5, 0.3547], ["H", 0.0, 0.8333, 0.3547], ["H", 1.0, 0.3333, 0.3547], ["Ga", 0.9989, 0.4954, 0.0011], ["Ga", 0.1611, 0.8269, 0.9981], ["Ga", 0.9913, 0.9969, 0.001], ["Ga", 0.159, 0.3258, 0.001], ["Ga", 0.3319, 0.6639, 0.9995], ["Ga", 0.3214, 0.1591, 0.9998], ["Ga", 0.4937, 0.4951, 0.999], ["Ga", 0.6661, 0.8322, 0.0014], ["Ga", 0.495, 0.9984, 0.9992], ["Ga", 0.6614, 0.3286, 0.0001], ["Ga", 0.8309, 0.6601, 0.9994], ["Ga", 0.8263, 0.1641, 0.0015], ["N", 0.1657, 0.6652, 0.0139], ["N", 0.3253, 0.994, 0.0138], ["N", 0.1591, 0.1621, 0.0152], ["N", 0.3268, 0.4952, 0.0141], ["N", 0.4965, 0.8311, 0.0136], ["N", 0.4915, 0.3273, 0.0131], ["N", 0.6653, 0.6621, 0.0135], ["N", 0.828, 0.9982, 0.0158], ["N", 0.6586, 0.1626, 0.015], ["N", 0.831, 0.4949, 0.0144], ["N", 0.9965, 0.8304, 0.0129], ["N", 0.9954, 0.3294, 0.0149], ["Ga", 0.1671, 0.6672, 0.0573], ["Ga", 0.3323, 0.9991, 0.057], ["Ga", 0.1662, 0.1662, 0.0579], ["Ga", 0.3327, 0.4995, 0.0573], ["Ga", 0.4993, 0.8332, 0.0571], ["Ga", 0.4987, 0.3326, 0.0568], ["Ga", 0.667, 0.6659, 0.0571], ["Ga", 0.8329, 0.0, 0.0582], ["Ga", 0.6652, 0.1659, 0.0577], ["Ga", 0.833, 0.4991, 0.0575], ["Ga", 0.0001, 0.833, 0.0569], ["Ga", 0.9997, 0.3328, 0.0579], ["N", 0.0, 0.5, 0.0717], ["N", 0.1667, 0.8333, 0.0717], ["N", 0.0, 0.0, 0.0717], ["N", 0.1667, 0.3333, 0.0717], ["N", 0.3333, 0.6667, 0.0717], ["N", 0.3333, 0.1667, 0.0717], ["N", 0.5, 0.5, 0.0717], ["N", 0.6667, 0.8333, 0.0717], ["N", 0.5, 0.0, 0.0717], ["N", 0.6667, 0.3333, 0.0717], ["N", 0.8333, 0.6667, 0.0717], ["N", 0.8333, 0.1667, 0.0717], ["Ga", 0.0, 0.5, 0.1151], ["Ga", 0.1667, 0.8333, 0.1151], ["Ga", 0.0, 0.0, 0.1151], ["Ga", 0.1667, 0.3333, 0.1151], ["Ga", 0.3333, 0.6667, 0.1151], ["Ga", 0.3333, 0.1667, 0.1151], ["Ga", 0.5, 0.5, 0.1151], ["Ga", 0.6667, 0.8333, 0.1151], ["Ga", 0.5, 0.0, 0.1151], ["Ga", 0.6667, 0.3333, 0.1151], ["Ga", 0.8333, 0.6667, 0.1151], ["Ga", 0.8333, 0.1667, 0.1151], ["N", 0.1667, 0.6667, 0.1293], ["N", 0.3333, 1.0, 0.1293], ["N", 0.1667, 0.1667, 0.1293], ["N", 0.3333, 0.5, 0.1293], ["N", 0.5, 0.8333, 0.1293], ["N", 0.5, 0.3333, 0.1293], ["N", 0.6667, 0.6667, 0.1293], ["N", 0.8333, 1.0, 0.1293], ["N", 0.6667, 0.1667, 0.1293], ["N", 0.8333, 0.5, 0.1293], ["N", 0.0, 0.8333, 0.1293], ["N", 1.0, 0.3333, 0.1293], ["Ga", 0.1667, 0.6667, 0.1727], ["Ga", 0.3333, 1.0, 0.1727], ["Ga", 0.1667, 0.1667, 0.1727], ["Ga", 0.3333, 0.5, 0.1727], ["Ga", 0.5, 0.8333, 0.1727], ["Ga", 0.5, 0.3333, 0.1727], ["Ga", 0.6667, 0.6667, 0.1727], ["Ga", 0.8333, 1.0, 0.1727], ["Ga", 0.6667, 0.1667, 0.1727], ["Ga", 0.8333, 0.5, 0.1727], ["Ga", 0.0, 0.8333, 0.1727], ["Ga", 1.0, 0.3333, 0.1727], ["N", 0.0, 0.5, 0.1868], ["N", 0.1667, 0.8333, 0.1868], ["N", 0.0, 0.0, 0.1868], ["N", 0.1667, 0.3333, 0.1868], ["N", 0.3333, 0.6667, 0.1868], ["N", 0.3333, 0.1667, 0.1868], ["N", 0.5, 0.5, 0.1868], ["N", 0.6667, 0.8333, 0.1868], ["N", 0.5, 0.0, 0.1868], ["N", 0.6667, 0.3333, 0.1868], ["N", 0.8333, 0.6667, 0.1868], ["N", 0.8333, 0.1667, 0.1868], ["Ga", 0.0, 0.5, 0.2302], ["Ga", 0.1667, 0.8333, 0.2302], ["Ga", 0.0, 0.0, 0.2302], ["Ga", 0.1667, 0.3333, 0.2302], ["Ga", 0.3333, 0.6667, 0.2302], ["Ga", 0.3333, 0.1667, 0.2302], ["Ga", 0.5, 0.5, 0.2302], ["Ga", 0.6667, 0.8333, 0.2302], ["Ga", 0.5, 0.0, 0.2302], ["Ga", 0.6667, 0.3333, 0.2302], ["Ga", 0.8333, 0.6667, 0.2302], ["Ga", 0.8333, 0.1667, 0.2302], ["N", 0.1667, 0.6667, 0.2444], ["N", 0.3333, 1.0, 0.2444], ["N", 0.1667, 0.1667, 0.2444], ["N", 0.3333, 0.5, 0.2444], ["N", 0.5, 0.8333, 0.2444], ["N", 0.5, 0.3333, 0.2444], ["N", 0.6667, 0.6667, 0.2444], ["N", 0.8333, 1.0, 0.2444], ["N", 0.6667, 0.1667, 0.2444], ["N", 0.8333, 0.5, 0.2444], ["N", 0.0, 0.8333, 0.2444], ["N", 1.0, 0.3333, 0.2444], ["H", 0.3333, 1.0, 0.267], ["H", 0.1667, 0.1667, 0.267], ["H", 0.3333, 0.5, 0.267], ["H", 0.5, 0.8333, 0.267], ["H", 0.6667, 0.6667, 0.267], ["H", 0.6667, 0.1667, 0.267], ["H", 0.8333, 0.5, 0.267], ["H", 0.0, 0.8333, 0.267], ["H", 1.0, 0.3333, 0.267], ["O", 0.0115, 0.9997, 0.6606], ["O", 0.5977, 0.3932, 0.8103], ["O", 0.7582, 0.4144, 0.7603], ["O", 0.8971, 0.2477, 0.764], ["O", 0.6631, 0.3341, 0.96], ["O", 0.0568, 0.9506, 0.8301], ["Zr", 0.6745, 0.496, 0.6907], ["Zr", 0.3148, 0.987, 0.9346], ["O", 0.1637, 0.8532, 0.7723], ["Zr", 0.7252, 0.8461, 0.7481], ["O", 0.8475, 0.6463, 0.6622], ["O", 0.1366, 0.7461, 0.8435], ["Zr", 0.6608, 0.2946, 0.9195], ["O", 0.6813, 0.1686, 0.7129], ["O", 0.333, 0.9196, 0.8927], ["O", 0.3629, 0.6597, 0.6631], ["O", 0.475, 0.1632, 0.7714], ["Zr", 0.734, 0.6482, 0.8712], ["O", 0.4442, 0.1918, 0.9151], ["Zr", 0.0092, 0.5556, 0.8684], ["O", 0.1432, 0.8325, 0.6605], ["O", 0.2558, 0.1126, 0.9606], ["O", 0.3655, 0.5963, 0.8109], ["Ta", 0.3669, 0.5703, 0.8595], ["O", 0.6682, 0.6338, 0.9109], ["Zr", 0.9319, 0.3028, 0.8093], ["O", 0.4648, 0.9989, 0.9591], ["O", 0.3387, 0.6499, 0.9576], ["O", 0.3116, 0.9942, 0.7126], ["O", 0.6914, 0.9634, 0.7805], ["Ta", 0.8844, 0.9791, 0.8424], ["O", 0.1072, 0.5487, 0.9071], ["O", 0.359, 0.5627, 0.7159], ["O", 0.4369, 0.7714, 0.8545], ["O", 0.5888, 0.3838, 0.8781], ["O", 0.5642, 0.1352, 0.8557], ["O", 0.6795, 0.1271, 0.9081], ["O", 0.6522, 0.6487, 0.7126], ["O", 0.6743, 0.8435, 0.9604], ["O", 0.0463, 0.5087, 0.8022], ["Zr", 0.6856, 0.3314, 0.8419], ["Ta", 0.2653, 0.8316, 0.7408], ["O", 0.6567, 0.8364, 0.6619], ["O", 0.8687, 0.6447, 0.9594], ["O", 0.9583, 0.111, 0.9092], ["Zr", 0.7724, 0.0253, 0.9321], ["O", 0.2857, 0.1141, 0.8614], ["Ta", 0.3799, 0.2715, 0.8836], ["O", 0.0477, 0.5411, 0.6621], ["O", 0.2667, 0.6772, 0.7648], ["O", 0.8499, 0.0379, 0.7231], ["O", 0.3339, 0.1444, 0.6643], ["O", 0.0305, 0.8286, 0.7113], ["Zr", 0.0056, 0.8901, 0.7862], ["Zr", 0.5636, 0.0444, 0.784], ["O", 0.8481, 0.4716, 0.9093], ["Zr", 0.3587, 0.5401, 0.7634], ["Zr", 0.8389, 0.3399, 0.7312], ["O", 0.9649, 0.012, 0.9607], ["Zr", 0.7189, 0.0265, 0.6883], ["O", 0.5371, 0.0254, 0.6651], ["O", 0.5369, 0.5353, 0.6632], ["O", 0.0241, 0.3522, 0.7154], ["O", 0.1471, 0.1696, 0.7156], ["O", 0.8643, 0.5126, 0.7066], ["O", 0.0241, 0.7268, 0.8969], ["Ta", 0.0396, 0.2027, 0.743], ["O", 0.0232, 0.0615, 0.7702], ["O", 0.4886, 0.5177, 0.9594], ["O", 0.1536, 0.8016, 0.9551], ["O", 0.1705, 0.6843, 0.7104], ["O", 0.1427, 0.0025, 0.9107], ["O", 0.7042, 0.961, 0.8475], ["O", 0.9799, 0.1667, 0.8293], ["O", 0.5844, 0.8381, 0.7144], ["O", 0.4566, 0.4304, 0.761], ["Ta", 0.5212, 0.6794, 0.6887], ["O", 0.6317, 0.3276, 0.6627], ["O", 0.4409, 0.8793, 0.8072], ["O", 0.6015, 0.8675, 0.9074], ["O", 0.1824, 0.5324, 0.8514], ["O", 0.8064, 0.1621, 0.9617], ["Zr", 0.2055, 0.486, 0.9345], ["O", 0.7215, 0.2244, 0.8062], ["Zr", 0.5775, 0.7935, 0.8148], ["Zr", 0.4934, 0.1522, 0.6918], ["O", 0.89, 0.8599, 0.8734], ["O", 0.0376, 0.5078, 0.9601], ["O", 0.1426, 0.3064, 0.959], ["O", 0.2556, 0.2942, 0.91], ["O", 0.5593, 0.7043, 0.7728], ["Zr", 0.5438, 0.6801, 0.9336], ["O", 0.8433, 0.1579, 0.6602], ["O", 0.5581, 0.3306, 0.7176], ["O", 0.4538, 0.9322, 0.7475], ["O", 0.8831, 0.3576, 0.8508], ["O", 0.8056, 0.8479, 0.812], ["Zr", 0.2276, 0.6764, 0.8115], ["O", 0.8514, 0.7762, 0.7595], ["O", 0.3632, 0.3979, 0.8562], ["O", 0.1831, 0.3655, 0.661], ["O", 0.8318, 0.5592, 0.851], ["Ta", 0.9901, 0.6239, 0.935], ["Zr", 0.1478, 0.0206, 0.6896], ["Zr", 0.1783, 0.4959, 0.6877], ["O", 0.3707, 0.5758, 0.902], ["Ta", 0.0158, 0.6866, 0.6865], ["O", 0.5813, 0.6526, 0.8474], ["Zr", 0.5313, 0.9639, 0.878], ["Ta", 0.1084, 0.1292, 0.9335], ["O", 0.175, 0.3543, 0.7653], ["Zr", 0.1347, 0.9055, 0.8692], ["Ta", 0.5696, 0.3553, 0.77]]}, "structure_after_r2scan": {"lattice_angstrom": [[9.567, 5.524, 0.0], [-9.567, 5.524, 0.0], [0.0, 0.0, 45.128]], "sites_fractional": [["Ga", 0.0075, 0.5048, 0.6215], ["Ga", 0.1705, 0.8377, 0.62], ["Ga", 0.0019, 0.0017, 0.6214], ["Ga", 0.1715, 0.3366, 0.6214], ["Ga", 0.3402, 0.67, 0.6216], ["Ga", 0.336, 0.1691, 0.6229], ["Ga", 0.5049, 0.5048, 0.622], ["Ga", 0.6716, 0.8377, 0.6208], ["Ga", 0.5077, 0.0054, 0.6236], ["Ga", 0.6676, 0.335, 0.6223], ["Ga", 0.8397, 0.6705, 0.6213], ["Ga", 0.8398, 0.1715, 0.6207], ["N", 0.1743, 0.6715, 0.6074], ["N", 0.3405, 0.0045, 0.6084], ["N", 0.1709, 0.1694, 0.6079], ["N", 0.3399, 0.5041, 0.6072], ["N", 0.504, 0.8386, 0.6079], ["N", 0.501, 0.3365, 0.6081], ["N", 0.6727, 0.6705, 0.6077], ["N", 0.8369, 0.0026, 0.6068], ["N", 0.6706, 0.1711, 0.6078], ["N", 0.8372, 0.5008, 0.6083], ["N", 0.0026, 0.8354, 0.6065], ["N", 0.0057, 0.3388, 0.6072], ["Ga", 0.1679, 0.6672, 0.5641], ["Ga", 0.3351, 0.0011, 0.5647], ["Ga", 0.1675, 0.1671, 0.5645], ["Ga", 0.3343, 0.5005, 0.5642], ["Ga", 0.5002, 0.8345, 0.5645], ["Ga", 0.4997, 0.3336, 0.5646], ["Ga", 0.6675, 0.6671, 0.5643], ["Ga", 0.8339, 0.0002, 0.564], ["Ga", 0.6668, 0.1671, 0.5646], ["Ga", 0.8337, 0.4997, 0.5646], ["Ga", 0.9998, 0.8336, 0.5638], ["Ga", 0.0008, 0.3342, 0.5642], ["N", 0.0, 0.5, 0.55], ["N", 0.1667, 0.8333, 0.55], ["N", 0.0, 0.0, 0.55], ["N", 0.1667, 0.3333, 0.55], ["N", 0.3333, 0.6667, 0.55], ["N", 0.3333, 0.1667, 0.55], ["N", 0.5, 0.5, 0.55], ["N", 0.6667, 0.8333, 0.55], ["N", 0.5, 0.0, 0.55], ["N", 0.6667, 0.3333, 0.55], ["N", 0.8333, 0.6667, 0.55], ["N", 0.8333, 0.1667, 0.55], ["Ga", 0.0, 0.5, 0.5066], ["Ga", 0.1667, 0.8333, 0.5066], ["Ga", 0.0, 0.0, 0.5066], ["Ga", 0.1667, 0.3333, 0.5066], ["Ga", 0.3333, 0.6667, 0.5066], ["Ga", 0.3333, 0.1667, 0.5066], ["Ga", 0.5, 0.5, 0.5066], ["Ga", 0.6667, 0.8333, 0.5066], ["Ga", 0.5, 0.0, 0.5066], ["Ga", 0.6667, 0.3333, 0.5066], ["Ga", 0.8333, 0.6667, 0.5066], ["Ga", 0.8333, 0.1667, 0.5066], ["N", 0.1667, 0.6667, 0.4924], ["N", 0.3333, 1.0, 0.4924], ["N", 0.1667, 0.1667, 0.4924], ["N", 0.3333, 0.5, 0.4924], ["N", 0.5, 0.8333, 0.4924], ["N", 0.5, 0.3333, 0.4924], ["N", 0.6667, 0.6667, 0.4924], ["N", 0.8333, 1.0, 0.4924], ["N", 0.6667, 0.1667, 0.4924], ["N", 0.8333, 0.5, 0.4924], ["N", 0.0, 0.8333, 0.4924], ["N", 1.0, 0.3333, 0.4924], ["Ga", 0.1667, 0.6667, 0.4491], ["Ga", 0.3333, 1.0, 0.4491], ["Ga", 0.1667, 0.1667, 0.4491], ["Ga", 0.3333, 0.5, 0.4491], ["Ga", 0.5, 0.8333, 0.4491], ["Ga", 0.5, 0.3333, 0.4491], ["Ga", 0.6667, 0.6667, 0.4491], ["Ga", 0.8333, 1.0, 0.4491], ["Ga", 0.6667, 0.1667, 0.4491], ["Ga", 0.8333, 0.5, 0.4491], ["Ga", 0.0, 0.8333, 0.4491], ["Ga", 1.0, 0.3333, 0.4491], ["N", 0.0, 0.5, 0.4349], ["N", 0.1667, 0.8333, 0.4349], ["N", 0.0, 0.0, 0.4349], ["N", 0.1667, 0.3333, 0.4349], ["N", 0.3333, 0.6667, 0.4349], ["N", 0.3333, 0.1667, 0.4349], ["N", 0.5, 0.5, 0.4349], ["N", 0.6667, 0.8333, 0.4349], ["N", 0.5, 0.0, 0.4349], ["N", 0.6667, 0.3333, 0.4349], ["N", 0.8333, 0.6667, 0.4349], ["N", 0.8333, 0.1667, 0.4349], ["Ga", 0.0, 0.5, 0.3915], ["Ga", 0.1667, 0.8333, 0.3915], ["Ga", 0.0, 0.0, 0.3915], ["Ga", 0.1667, 0.3333, 0.3915], ["Ga", 0.3333, 0.6667, 0.3915], ["Ga", 0.3333, 0.1667, 0.3915], ["Ga", 0.5, 0.5, 0.3915], ["Ga", 0.6667, 0.8333, 0.3915], ["Ga", 0.5, 0.0, 0.3915], ["Ga", 0.6667, 0.3333, 0.3915], ["Ga", 0.8333, 0.6667, 0.3915], ["Ga", 0.8333, 0.1667, 0.3915], ["N", 0.1667, 0.6667, 0.3773], ["N", 0.3333, 1.0, 0.3773], ["N", 0.1667, 0.1667, 0.3773], ["N", 0.3333, 0.5, 0.3773], ["N", 0.5, 0.8333, 0.3773], ["N", 0.5, 0.3333, 0.3773], ["N", 0.6667, 0.6667, 0.3773], ["N", 0.8333, 1.0, 0.3773], ["N", 0.6667, 0.1667, 0.3773], ["N", 0.8333, 0.5, 0.3773], ["N", 0.0, 0.8333, 0.3773], ["N", 1.0, 0.3333, 0.3773], ["H", 0.3333, 1.0, 0.3547], ["H", 0.1667, 0.1667, 0.3547], ["H", 0.3333, 0.5, 0.3547], ["H", 0.5, 0.8333, 0.3547], ["H", 0.6667, 0.6667, 0.3547], ["H", 0.6667, 0.1667, 0.3547], ["H", 0.8333, 0.5, 0.3547], ["H", 0.0, 0.8333, 0.3547], ["H", 1.0, 0.3333, 0.3547], ["Ga", 0.9991, 0.4958, 0.0009], ["Ga", 0.1621, 0.8276, 0.998], ["Ga", 0.9924, 0.9973, 0.001], ["Ga", 0.1602, 0.3268, 0.001], ["Ga", 0.332, 0.6637, 0.9995], ["Ga", 0.3225, 0.1598, 0.9997], ["Ga", 0.4954, 0.4967, 0.999], ["Ga", 0.6669, 0.8329, 0.0013], ["Ga", 0.4954, 0.9986, 0.9991], ["Ga", 0.6622, 0.3285, 0.9995], ["Ga", 0.8318, 0.6607, 0.9994], ["Ga", 0.8272, 0.1643, 0.0019], ["N", 0.1662, 0.6656, 0.0138], ["N", 0.3259, 0.9946, 0.0137], ["N", 0.1601, 0.1628, 0.0151], ["N", 0.3279, 0.4956, 0.0141], ["N", 0.497, 0.8311, 0.0135], ["N", 0.493, 0.3282, 0.0128], ["N", 0.6666, 0.6633, 0.0136], ["N", 0.829, 0.9983, 0.0159], ["N", 0.659, 0.1628, 0.0149], ["N", 0.8312, 0.4949, 0.0141], ["N", 0.9975, 0.8307, 0.013], ["N", 0.9967, 0.3303, 0.0149], ["Ga", 0.1672, 0.6673, 0.0572], ["Ga", 0.3322, 0.9991, 0.0569], ["Ga", 0.1662, 0.1664, 0.0579], ["Ga", 0.3328, 0.4996, 0.0573], ["Ga", 0.4994, 0.8335, 0.0571], ["Ga", 0.4989, 0.3326, 0.0567], ["Ga", 0.667, 0.6661, 0.0571], ["Ga", 0.8329, 0.9999, 0.0582], ["Ga", 0.6651, 0.1661, 0.0576], ["Ga", 0.8329, 0.4991, 0.0573], ["Ga", 0.0002, 0.833, 0.0569], ["Ga", 0.9999, 0.3331, 0.0579], ["N", 0.0, 0.5, 0.0717], ["N", 0.1667, 0.8333, 0.0717], ["N", 0.0, 0.0, 0.0717], ["N", 0.1667, 0.3333, 0.0717], ["N", 0.3333, 0.6667, 0.0717], ["N", 0.3333, 0.1667, 0.0717], ["N", 0.5, 0.5, 0.0717], ["N", 0.6667, 0.8333, 0.0717], ["N", 0.5, 0.0, 0.0717], ["N", 0.6667, 0.3333, 0.0717], ["N", 0.8333, 0.6667, 0.0717], ["N", 0.8333, 0.1667, 0.0717], ["Ga", 0.0, 0.5, 0.1151], ["Ga", 0.1667, 0.8333, 0.1151], ["Ga", 0.0, 0.0, 0.1151], ["Ga", 0.1667, 0.3333, 0.1151], ["Ga", 0.3333, 0.6667, 0.1151], ["Ga", 0.3333, 0.1667, 0.1151], ["Ga", 0.5, 0.5, 0.1151], ["Ga", 0.6667, 0.8333, 0.1151], ["Ga", 0.5, 0.0, 0.1151], ["Ga", 0.6667, 0.3333, 0.1151], ["Ga", 0.8333, 0.6667, 0.1151], ["Ga", 0.8333, 0.1667, 0.1151], ["N", 0.1667, 0.6667, 0.1293], ["N", 0.3333, 1.0, 0.1293], ["N", 0.1667, 0.1667, 0.1293], ["N", 0.3333, 0.5, 0.1293], ["N", 0.5, 0.8333, 0.1293], ["N", 0.5, 0.3333, 0.1293], ["N", 0.6667, 0.6667, 0.1293], ["N", 0.8333, 1.0, 0.1293], ["N", 0.6667, 0.1667, 0.1293], ["N", 0.8333, 0.5, 0.1293], ["N", 0.0, 0.8333, 0.1293], ["N", 1.0, 0.3333, 0.1293], ["Ga", 0.1667, 0.6667, 0.1727], ["Ga", 0.3333, 1.0, 0.1727], ["Ga", 0.1667, 0.1667, 0.1727], ["Ga", 0.3333, 0.5, 0.1727], ["Ga", 0.5, 0.8333, 0.1727], ["Ga", 0.5, 0.3333, 0.1727], ["Ga", 0.6667, 0.6667, 0.1727], ["Ga", 0.8333, 1.0, 0.1727], ["Ga", 0.6667, 0.1667, 0.1727], ["Ga", 0.8333, 0.5, 0.1727], ["Ga", 0.0, 0.8333, 0.1727], ["Ga", 1.0, 0.3333, 0.1727], ["N", 0.0, 0.5, 0.1868], ["N", 0.1667, 0.8333, 0.1868], ["N", 0.0, 0.0, 0.1868], ["N", 0.1667, 0.3333, 0.1868], ["N", 0.3333, 0.6667, 0.1868], ["N", 0.3333, 0.1667, 0.1868], ["N", 0.5, 0.5, 0.1868], ["N", 0.6667, 0.8333, 0.1868], ["N", 0.5, 0.0, 0.1868], ["N", 0.6667, 0.3333, 0.1868], ["N", 0.8333, 0.6667, 0.1868], ["N", 0.8333, 0.1667, 0.1868], ["Ga", 0.0, 0.5, 0.2302], ["Ga", 0.1667, 0.8333, 0.2302], ["Ga", 0.0, 0.0, 0.2302], ["Ga", 0.1667, 0.3333, 0.2302], ["Ga", 0.3333, 0.6667, 0.2302], ["Ga", 0.3333, 0.1667, 0.2302], ["Ga", 0.5, 0.5, 0.2302], ["Ga", 0.6667, 0.8333, 0.2302], ["Ga", 0.5, 0.0, 0.2302], ["Ga", 0.6667, 0.3333, 0.2302], ["Ga", 0.8333, 0.6667, 0.2302], ["Ga", 0.8333, 0.1667, 0.2302], ["N", 0.1667, 0.6667, 0.2444], ["N", 0.3333, 1.0, 0.2444], ["N", 0.1667, 0.1667, 0.2444], ["N", 0.3333, 0.5, 0.2444], ["N", 0.5, 0.8333, 0.2444], ["N", 0.5, 0.3333, 0.2444], ["N", 0.6667, 0.6667, 0.2444], ["N", 0.8333, 1.0, 0.2444], ["N", 0.6667, 0.1667, 0.2444], ["N", 0.8333, 0.5, 0.2444], ["N", 0.0, 0.8333, 0.2444], ["N", 1.0, 0.3333, 0.2444], ["H", 0.3333, 1.0, 0.267], ["H", 0.1667, 0.1667, 0.267], ["H", 0.3333, 0.5, 0.267], ["H", 0.5, 0.8333, 0.267], ["H", 0.6667, 0.6667, 0.267], ["H", 0.6667, 0.1667, 0.267], ["H", 0.8333, 0.5, 0.267], ["H", 0.0, 0.8333, 0.267], ["H", 1.0, 0.3333, 0.267], ["O", 0.0114, 0.9982, 0.6613], ["O", 0.5918, 0.3935, 0.8104], ["O", 0.7581, 0.4189, 0.7612], ["O", 0.8908, 0.2461, 0.7638], ["O", 0.6651, 0.3306, 0.9593], ["O", 0.0541, 0.9543, 0.8301], ["Zr", 0.6785, 0.5035, 0.6907], ["Zr", 0.3164, 0.9897, 0.9342], ["O", 0.1622, 0.8505, 0.7737], ["Zr", 0.721, 0.8422, 0.7472], ["O", 0.8521, 0.653, 0.6626], ["O", 0.1349, 0.7511, 0.8429], ["Zr", 0.6609, 0.2957, 0.9185], ["O", 0.6796, 0.1694, 0.7138], ["O", 0.3363, 0.9231, 0.8925], ["O", 0.3612, 0.6601, 0.6629], ["O", 0.4748, 0.1663, 0.7709], ["Zr", 0.7267, 0.6449, 0.8708], ["O", 0.4454, 0.1964, 0.9143], ["Zr", 0.0096, 0.56, 0.8681], ["O", 0.1463, 0.8363, 0.6605], ["O", 0.2601, 0.1164, 0.9604], ["O", 0.3622, 0.6024, 0.8102], ["Ta", 0.3643, 0.5741, 0.859], ["O", 0.6712, 0.6414, 0.9109], ["Zr", 0.9316, 0.3045, 0.8094], ["O", 0.4632, 0.9982, 0.9591], ["O", 0.3363, 0.6479, 0.9577], ["O", 0.3167, 0.0046, 0.7126], ["O", 0.6902, 0.9623, 0.7793], ["Ta", 0.8821, 0.9793, 0.8423], ["O", 0.1067, 0.5528, 0.907], ["O", 0.3581, 0.5625, 0.7155], ["O", 0.4359, 0.7757, 0.8542], ["O", 0.5878, 0.3956, 0.8772], ["O", 0.5725, 0.15, 0.8595], ["O", 0.6832, 0.1292, 0.9092], ["O", 0.6525, 0.6543, 0.7126], ["O", 0.6735, 0.8453, 0.9604], ["O", 0.0465, 0.5113, 0.8018], ["Zr", 0.687, 0.3363, 0.8414], ["Ta", 0.2586, 0.834, 0.7401], ["O", 0.6559, 0.8398, 0.6619], ["O", 0.8689, 0.6463, 0.9594], ["O", 0.9618, 0.1167, 0.9098], ["Zr", 0.7744, 0.0275, 0.9323], ["O", 0.2879, 0.1162, 0.8605], ["Ta", 0.38, 0.275, 0.8826], ["O", 0.0475, 0.542, 0.6623], ["O", 0.2636, 0.6804, 0.764], ["O", 0.8479, 0.0369, 0.723], ["O", 0.3353, 0.1496, 0.6644], ["O", 0.0493, 0.8321, 0.7134], ["Zr", 0.0038, 0.8905, 0.7863], ["Zr", 0.5669, 0.0475, 0.7819], ["O", 0.8475, 0.4764, 0.9088], ["Zr", 0.3546, 0.5415, 0.7634], ["Zr", 0.837, 0.3448, 0.7318], ["O", 0.9697, 0.0122, 0.9608], ["Zr", 0.7178, 0.0292, 0.6885], ["O", 0.5371, 0.0296, 0.6651], ["O", 0.5383, 0.539, 0.6633], ["O", 0.0202, 0.354, 0.7155], ["O", 0.1449, 0.1724, 0.7155], ["O", 0.8672, 0.5208, 0.7073], ["O", 0.0279, 0.7321, 0.8968], ["Ta", 0.0355, 0.2017, 0.7431], ["O", 0.0237, 0.0637, 0.7703], ["O", 0.4939, 0.5232, 0.9595], ["O", 0.1544, 0.8046, 0.9551], ["O", 0.1754, 0.6849, 0.7096], ["O", 0.1448, 0.0059, 0.9104], ["O", 0.7019, 0.9628, 0.8471], ["O", 0.9769, 0.1681, 0.8295], ["O", 0.5801, 0.8405, 0.7139], ["O", 0.4501, 0.4289, 0.7611], ["Ta", 0.5187, 0.6822, 0.6884], ["O", 0.6362, 0.3342, 0.6629], ["O", 0.4454, 0.8883, 0.8068], ["O", 0.6012, 0.8704, 0.9076], ["O", 0.1813, 0.5396, 0.8514], ["O", 0.8111, 0.1623, 0.9623], ["Zr", 0.2035, 0.4873, 0.9341], ["O", 0.7186, 0.2233, 0.8068], ["Zr", 0.5753, 0.7964, 0.8142], ["Zr", 0.4969, 0.1585, 0.6919], ["O", 0.8839, 0.8594, 0.8732], ["O", 0.0363, 0.5097, 0.9599], ["O", 0.1455, 0.3092, 0.9591], ["O", 0.2583, 0.2967, 0.91], ["O", 0.5565, 0.7027, 0.7723], ["Zr", 0.5433, 0.6826, 0.9333], ["O", 0.8429, 0.1616, 0.6606], ["O", 0.5644, 0.3386, 0.7177], ["O", 0.4468, 0.931, 0.7469], ["O", 0.8845, 0.362, 0.8503], ["O", 0.8027, 0.8487, 0.8117], ["Zr", 0.2242, 0.6835, 0.8102], ["O", 0.8512, 0.7782, 0.7593], ["O", 0.3564, 0.3994, 0.8558], ["O", 0.1821, 0.3635, 0.6612], ["O", 0.8321, 0.5627, 0.8507], ["Ta", 0.9902, 0.6273, 0.9347], ["Zr", 0.152, 0.026, 0.6898], ["Zr", 0.1765, 0.4928, 0.688], ["O", 0.3688, 0.5782, 0.9016], ["Ta", 0.0216, 0.6892, 0.6865], ["O", 0.5766, 0.6538, 0.8469], ["Zr", 0.5349, 0.9672, 0.8779], ["Ta", 0.1113, 0.1321, 0.9336], ["O", 0.1696, 0.3555, 0.7653], ["Zr", 0.136, 0.9097, 0.8687], ["Ta", 0.567, 0.3576, 0.77]]}, "definitions": "The barrier for holes is the channel's valence edge less the insulator's, and that for electrons is the insulator's conduction edge less the channel's. By our own rule, the glass's valence edge passes over one filled level for every 20 anions, which in oxides usually puts it 0.2 to 0.7 eV under the highest, and with nitrogen can put it further. Its conduction edge passes over up to as many empty levels that are spread over fewer than ten atoms.", "run_times": ["r²SCAN and HSE06 on the channel's crystal (4 atoms): 11 s on 16 vCPUs (Intel Xeon).", "melt, quench and vibrations of the glass with PET-MAD, 6 runs (104 atoms): 2,234 to 3,612 s each on 4 vCPUs (AMD EPYC).", "r²SCAN relaxation of the glass in the DFT code, 6 runs (104 atoms): 154 to 640 s each on 16 vCPUs (AMD EPYC, Intel Xeon).", "levels of the glass in the DFT code, once with HSE06 and twice with dielectric-dependent PBE0, 6 runs (104 atoms): 223 to 588 s each on 16 vCPUs (AMD EPYC, Intel Xeon).", "melt and quench of the insulator on the channel with PET-MAD, 10 runs (281 atoms): 701 to 3,771 s each on 16 vCPUs (AMD EPYC, Intel Xeon).", "r²SCAN relaxation of the stack in the DFT code, 10 runs (371 atoms): 381 to 808 s each on 16 vCPUs (Intel Xeon)."]}